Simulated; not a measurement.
{"formula": "RuPd2Al3", "space_group": "P4/mmm", "property": "Bader charges", "method": {"name": "r²SCAN, with Bader's analysis of the density", "program": "our DFT code", "known_error": "In our tests on over 100 crystals, our DFT code's and VASP's mean charges of an element differed by 0.01 e in the median, and by about 0.3 e at most, in perchlorates, where our DFT code's match a calculation with all the electrons."}, "notes": ["Sites are numbered by element in the order of the structure's list, and are given only where an element's atoms differ by 0.05 e or more.", "A Bader charge is not an oxidation state: in a salt it's usually smaller, and in an alloy it also counts how the atoms share the space.", "Our own script averages the atoms' charges, and gives any maximum of the density on a bond between two like atoms of a non-metal or metalloid to those atoms.", "Electrons between the atoms, as in an electride, count as an atom's unless the density has a maximum there."], "values": {"mean_charges_e": {"Ru": -2.44, "Pd": -1.7, "Al": 1.95}, "charges_of_unlike_sites_e": {"Al1": 1.9, "Al2": 1.97}, "mean_basin_volumes_Å3": {"Ru": 23.1, "Pd": 21.2, "Al": 5.8}}, "structure": {"cell": {"a": 3.067, "c": 8.814}, "sites": [["Ru", "1a", 0, 0, 0], ["Pd", "2g", 0, 0, 0.3357], ["Al", "1d", 0.5, 0.5, 0.5], ["Al", "2h", 0.5, 0.5, 0.1556]], "relaxed_in": "r²SCAN", "starting_structure": "a calculated one from the Alexandria database"}, "ground_state": {"method": "r²SCAN", "program": "our DFT code", "energy_above_hull_meV_per_atom": 28, "magnetic_order": "none"}, "run_times": {"this_property": ["Our DFT code, r²SCAN single point with Bader charges (6 atoms, 1,024 k-points): 14 s on 4 vCPUs (AMD EPYC)."]}}